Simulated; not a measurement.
{"formula": "Co22B6Sb", "space_group": "Fm-3m", "property": "magnetic moments under pressure", "method": {"name": "r²SCAN, from cells of slightly less and more volume with the shape and atoms relaxed, at 0 K", "program": "dft", "known_error": "In our tests of r²SCAN on three strongly magnetic metals, the net moment's fall with pressure was within 12% of the measured one in two of them, but three times too small in YFe₂, and in 29 crystals whose d ln m/d ln V was 1 or more, another meta-GGA found no magnetic order in half, and typically differed by a factor of two in the rest."}, "notes": ["The values leave out spin–orbit coupling.", "The remaining notes are on the crystal's structure and ground state.", "r²SCAN puts the magnetic metals Cr, Fe and Co too low in energy beside many of their compounds, so one that has been made can seem unstable, most of all where that element is among its competing phases.", "r²SCAN can give a metal moments that are too large, or that the real one lacks, and can choose the wrong order."], "values": {"log_moment_slope_with_log_volume": 0.76, "hydrostatic_bulk_modulus_GPa": 234}, "structure": {"cell": {"a": 10.471}, "sites": [["Co", "8c", 0.25, 0.25, 0.25], ["Co", "32f", 0.3801, 0.3801, 0.3801], ["Co", "48h", 0, 0.1736, 0.1736], ["B", "24e", 0.279, 0, 0], ["Sb", "4a", 0, 0, 0]], "relaxed_in": "r²SCAN", "starting_structure": "a calculated one from the Materials Project"}, "ground_state": {"method": "r²SCAN", "program": "dft", "energy_above_hull_meV_per_atom": 88, "magnetic_order": "ferromagnetic"}, "notes_on_the_results": {"notes": ["With 2% less and more volume (steps of 0.02 in ln V), and the shape and atoms relaxed, in the same magnetic order, the pressure changes by +4.86 and −4.48 GPa, which is a bulk modulus of 234 GPa.", "The integral of the spin density's size, which is 1.34 μB per atom, changes by −1.61% when squeezed and by +1.42% when stretched, so d ln m/d ln V is 0.76. The net moment changes by −0.500 and +0.410 μB per formula unit."]}, "run_times": {"this_property": ["r²SCAN relaxation in a fixed cell, 3 runs (29 atoms, 7×7×7 k-mesh, spin-polarised): from 43 s to 55 s (both of those: 4 steps) on 16 vCPUs (AMD EPYC), summing to 2.4 min."]}}